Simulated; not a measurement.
{"material": "amorphous SiO₂/largely crystalline HfO₂ with an oxide layer of C, at 10.9×10¹⁴ cations/cm²", "family": "thinner and thicker dipole layers between amorphous silica and largely crystalline hafnia", "design": {"dopant": "C", "codopant": null, "share": 50, "cations": 12}, "added_cations_1e14_per_cm2": {"C": 10.88}, "method": "Learned potentials made this structure. NEP89 quenched the two films, and PET-MAD relaxed them, and then, with every mass set to 25 u, melted the middle of the stack at 5000 K, held it at 3200 K for 4.5 ps, cooled it to 1400 K in 9 ps and then to 100 K, and relaxed it. r²SCAN at 500 eV (PAW, Γ point, dipole correction) then relaxed it for up to 12 steps, towards 0.12 eV/Å. Atoms tagged 0 stayed where the potentials put them, and those tagged 2 moved as one body. The undoped stacks' and crystalline oxides' values were calculated beforehand in the DFT code, with the same PAW files. A threshold shift is the vacuum step of a blank, which is the same stack with a layer of HfO₂, less this stack's. In trials with C alone, at eight cations a cell, no chain of bonds joined the silica to the hafnia in 12 of 16 cells. The shift of such a cell is that of two separate faces with the oxide between them, and not of a bonded gate stack. About half of the carbon was free CO₂. The blank's layer has as many cations as this one. What HSE06 adds to the blank is taken from a blank with eight. No cell was tested for whether bonds still join the silica to the hafnia.", "check_against_measurements": "At this dose the method failed its check. With La, Al and Y, mean shifts from the blank were 0.37 V off, where predicting no shift gives 0.29, though the three came out in the measured order. From the stack with no layer, which wasn't the check's zero, they were 0.20 V off. The measured values were interpolated or scaled from other doses, and the other elements and quantities are unchecked at this one. No measured shift was compared for C.", "limits": "There is no silicon channel, gate metal or fixed charge, and the layer was put at the interface by hand. The potentials have no explicit long-range electrostatics. PET-MAD's energies favour large dipoles more than r²SCAN's do, so it probably exaggerates differences between layers. The slab's free faces can set its gap. The melt's height is fixed by an assumed volume for each oxide, which the added thickness mostly repeats.", "note": "This is one small glass. Its step scatters from glass to glass by 0.6 to 1.2 V, depending on the layer, so only the mean of many is a prediction. A state's shares are as the DFT code divides it among the atoms, and another division would give other shares.", "zero_of_the_shifts": "The blank only adds HfO₂ to HfO₂, which should shift nothing, yet its vacuum step lies 0.41 ± 0.05 V from that of the stack with no layer, for an unknown cause. So the zero of these shifts is unsure by about that much, and those from the blank were mostly more negative than the measured ones.", "r2SCAN": {"vacuum_step_hafnia_less_silica_eV": -2.023, "slab_gap_eV": 3.838, "highest_filled_state_shares": {"Si": 0.0, "O": 0.94, "Hf": 0.02, "C": 0.04}, "lowest_empty_state_shares": {"Si": 0.0, "O": 0.39, "Hf": 0.61, "C": 0.0}, "threshold_shift_V": 0.519, "largest_force_left_eV_per_angstrom": 0.677, "dopants": {"C": {"effective_coordination_number": 2.18, "oxygen_bond_angstrom": 1.187, "share_of_its_oxygens_on_Si": 0.0, "share_of_its_oxygens_on_Hf": 0.33}}, "Si_O_Si_bridges": 48, "oxygens_on_one_Si": 0, "O_O_bonds": 0}, "structure_from_the_learned_potentials": {"cell_angstrom": [10.5, 10.5, 32.0], "elements": "Si O Si O O O O O O Si O O Si O O O Si O O O Si O O O Si O O O O O Si O Si Si Si Si Si Si O O O O O Si Si O O O Si O O Si O Si Si O O Si O Si O O O O Si O O O O O Si O O Hf O O O O O O O O Hf Hf O Hf O O Hf O O O O O O O O O Hf Hf Hf Hf Hf Hf Hf O Hf O O O O O Hf Hf Hf Hf O O O Hf O O O Hf O O O Hf O O O O O Hf Hf O O O O Hf O Hf O O O O C O O C O O C C O C O O O O C C O C O O O O C C O O O C C O O O O O", "tags": "001010011000010001111111000001010000111000110110110101100110010001101110211221221112112121212112221212111221111211212211222211222212122112121221111111111111111111111111111111111111", "positions_angstrom": [[4.132, 8.754, 5.801], [2.688, 8.373, 5.1], [10.045, 9.518, 11.575], [7.721, 10.191, 6.163], [8.749, 8.589, 11.997], [3.812, 10.216, 6.409], [1.936, 1.716, 5.92], [3.829, 2.993, 9.98], [6.035, 8.292, 11.302], [5.612, 3.394, 6.513], [0.353, 2.418, 8.01], [10.269, 0.332, 6.516], [8.254, 7.881, 8.337], [9.342, 2.891, 10.186], [8.756, 3.938, 7.772], [3.432, 5.638, 8.22], [9.342, 2.672, 8.603], [1.782, 1.215, 10.538], [7.762, 5.684, 17.239], [6.368, 2.621, 10.52], [4.666, 8.05, 12.239], [5.478, 5.04, 10.444], [8.087, 2.165, 12.402], [1.689, 6.37, 10.144], [0.407, 1.832, 6.471], [3.043, 1.366, 8.189], [9.001, 9.326, 8.32], [4.945, 4.82, 6.09], [0.233, 7.231, 5.421], [0.578, 8.588, 10.719], [9.237, 6.753, 5.86], [3.123, 8.195, 9.623], [8.638, 3.799, 6.145], [2.546, 6.866, 8.845], [3.883, 5.871, 6.665], [1.753, 7.31, 5.947], [2.022, 7.862, 10.828], [6.543, 2.556, 12.139], [4.206, 0.488, 10.677], [9.83, 2.774, 5.644], [2.514, 5.866, 5.769], [5.71, 3.415, 8.118], [0.259, 2.173, 12.338], [1.428, 1.043, 12.148], [7.04, 8.724, 5.943], [6.154, 4.018, 12.76], [0.657, 10.153, 12.597], [8.46, 1.379, 8.125], [5.326, 3.571, 9.705], [9.395, 0.364, 10.921], [4.424, 7.41, 6.69], [7.559, 7.675, 11.318], [5.634, 8.903, 5.139], [5.982, 5.428, 11.98], [9.39, 1.913, 11.483], [9.16, 6.843, 7.482], [8.917, 5.226, 5.432], [3.212, 1.488, 9.804], [8.013, 7.377, 9.805], [3.354, 1.25, 6.621], [6.888, 8.104, 7.465], [3.004, 7.918, 12.095], [7.098, 3.296, 5.848], [4.581, 2.198, 6.109], [8.854, 0.055, 7.275], [4.659, 9.521, 12.961], [5.541, 1.458, 12.769], [1.863, 7.658, 7.566], [7.419, 6.202, 11.978], [4.962, 6.495, 12.714], [4.328, 0.486, 12.327], [8.114, 7.74, 5.197], [9.181, 1.548, 26.846], [6.707, 5.112, 21.529], [5.424, 1.53, 23.098], [6.372, 1.546, 26.896], [9.182, 5.05, 26.844], [7.912, 8.382, 23.186], [1.442, 3.297, 25.085], [3.937, 8.547, 26.847], [6.056, 10.3, 21.371], [4.422, 2.815, 15.289], [1.709, 8.713, 21.317], [10.476, 10.295, 26.473], [8.211, 1.796, 23.112], [1.966, 1.52, 21.306], [3.932, 1.553, 26.842], [2.77, 5.02, 23.233], [7.81, 1.548, 25.373], [8.63, 9.288, 18.193], [3.973, 6.796, 24.887], [2.57, 6.736, 21.257], [9.188, 8.549, 26.847], [6.827, 8.368, 19.244], [0.175, 8.098, 22.287], [3.929, 5.05, 26.848], [6.371, 5.046, 26.898], [3.967, 3.304, 24.887], [4.343, 3.25, 22.837], [5.226, 6.797, 26.473], [4.37, 10.254, 22.831], [2.561, 5.048, 25.371], [9.446, 3.438, 22.825], [9.28, 6.92, 22.794], [4.082, 6.814, 22.749], [6.692, 3.298, 25.084], [10.479, 6.797, 26.469], [8.011, 4.947, 23.187], [5.48, 6.72, 21.173], [5.841, 3.23, 21.278], [0.513, 0.135, 21.176], [9.218, 3.296, 24.89], [1.714, 4.873, 21.555], [10.212, 10.172, 19.371], [7.809, 5.048, 25.373], [6.924, 1.569, 21.644], [9.221, 10.296, 24.889], [1.123, 5.048, 26.894], [0.918, 5.921, 13.407], [6.77, 8.344, 21.491], [1.122, 1.546, 26.9], [6.378, 8.549, 26.899], [6.696, 10.296, 25.081], [5.222, 3.298, 26.471], [2.835, 8.56, 23.197], [8.054, 6.651, 21.214], [6.697, 6.799, 25.086], [5.229, 10.296, 26.471], [1.445, 10.298, 25.085], [3.972, 10.294, 24.89], [0.987, 8.745, 19.451], [9.222, 6.799, 24.887], [8.417, 1.548, 20.021], [2.564, 8.548, 25.373], [2.558, 1.548, 25.374], [5.303, 8.458, 22.951], [3.151, 10.273, 21.229], [1.448, 6.799, 25.079], [3.09, 3.38, 21.269], [10.472, 3.296, 26.473], [2.863, 1.552, 23.195], [7.814, 8.548, 25.374], [1.129, 8.546, 26.896], [9.174, 3.362, 18.894], [8.451, 9.328, 20.382], [9.207, 3.512, 14.694], [8.454, 8.218, 14.948], [0.029, 5.249, 22.574], [0.46, 0.95, 18.047], [1.715, 5.134, 13.105], [7.182, 1.729, 16.155], [2.88, 1.05, 12.885], [9.868, 3.878, 15.569], [0.136, 6.671, 17.935], [2.073, 1.764, 19.335], [1.554, 1.707, 18.114], [8.899, 9.282, 15.064], [0.569, 2.962, 21.756], [2.293, 9.876, 15.749], [8.37, 3.542, 21.0], [3.942, 3.848, 15.481], [8.71, 2.821, 19.849], [5.302, 5.065, 23.012], [7.92, 8.971, 19.201], [6.729, 5.036, 19.204], [2.05, 4.703, 19.185], [0.538, 7.109, 16.945], [0.026, 4.265, 16.442], [6.579, 0.744, 16.26], [1.512, 0.162, 15.406], [8.003, 7.158, 14.825], [10.216, 6.235, 18.93], [2.037, 2.298, 17.183], [3.072, 4.296, 18.771], [7.272, 5.367, 18.223], [4.115, 3.992, 18.412], [5.98, 10.259, 16.384], [3.483, 4.896, 15.686], [2.512, 4.348, 12.807], [0.727, 0.933, 15.046]]}, "structure_after_r2SCAN": {"cell_angstrom": [10.5, 10.5, 32.0], "elements": "Si O Si O O O O O O Si O O Si O O O Si O O O Si O O O Si O O O O O Si O Si Si Si Si Si Si O O O O O Si Si O O O Si O O Si O Si Si O O Si O Si O O O O Si O O O O O Si O O Hf O O O O O O O O Hf Hf O Hf O O Hf O O O O O O O O O Hf Hf Hf Hf Hf Hf Hf O Hf O O O O O Hf Hf Hf Hf O O O Hf O O O Hf O O O Hf O O O O O Hf Hf O O O O Hf O Hf O O O O C O O C O O C C O C O O O O C C O C O O O O C C O O O C C O O O O O", "tags": "001010011000010001111111000001010000111000110110110101100110010001101110211221221112112121212112221212111221111211212211222211222212122112121221111111111111111111111111111111111111", "positions_angstrom": [[4.132, 8.754, 5.801], [2.688, 8.373, 5.1], [10.047, 9.578, 11.602], [7.721, 10.191, 6.163], [8.76, 8.635, 12.008], [3.812, 10.216, 6.409], [1.936, 1.716, 5.92], [3.821, 3.028, 9.974], [6.04, 8.351, 11.299], [5.612, 3.394, 6.513], [0.353, 2.418, 8.01], [10.269, 0.332, 6.516], [8.254, 7.881, 8.337], [9.332, 2.924, 10.184], [8.756, 3.938, 7.772], [3.432, 5.638, 8.22], [9.342, 2.672, 8.603], [1.777, 1.255, 10.55], [7.676, 5.98, 17.656], [6.359, 2.652, 10.526], [4.669, 8.11, 12.228], [5.497, 5.077, 10.416], [8.081, 2.24, 12.422], [1.674, 6.425, 10.158], [0.407, 1.832, 6.471], [3.043, 1.366, 8.189], [9.001, 9.326, 8.32], [4.945, 4.82, 6.09], [0.233, 7.231, 5.421], [0.612, 8.685, 10.746], [9.237, 6.753, 5.86], [3.148, 8.2, 9.603], [8.638, 3.799, 6.145], [2.546, 6.866, 8.845], [3.883, 5.871, 6.665], [1.753, 7.31, 5.947], [2.037, 7.924, 10.808], [6.53, 2.613, 12.143], [4.195, 0.528, 10.688], [9.83, 2.774, 5.644], [2.514, 5.866, 5.769], [5.71, 3.415, 8.118], [0.253, 2.238, 12.342], [1.42, 1.102, 12.159], [7.04, 8.724, 5.943], [6.13, 4.076, 12.751], [0.626, 10.235, 12.656], [8.46, 1.379, 8.125], [5.323, 3.597, 9.696], [9.387, 0.419, 10.949], [4.424, 7.41, 6.69], [7.564, 7.725, 11.327], [5.634, 8.903, 5.139], [5.973, 5.479, 11.957], [9.378, 1.972, 11.495], [9.16, 6.843, 7.482], [8.917, 5.226, 5.432], [3.204, 1.524, 9.8], [8.018, 7.405, 9.819], [3.354, 1.25, 6.621], [6.888, 8.104, 7.465], [3.003, 8.005, 12.083], [7.098, 3.296, 5.848], [4.581, 2.198, 6.109], [8.854, 0.055, 7.275], [4.662, 9.576, 12.96], [5.527, 1.521, 12.785], [1.863, 7.658, 7.566], [7.407, 6.262, 12.009], [4.937, 6.543, 12.672], [4.321, 0.543, 12.334], [8.114, 7.74, 5.197], [9.602, 1.918, 27.482], [7.118, 5.482, 22.162], [5.836, 1.906, 23.742], [6.793, 1.916, 27.532], [9.603, 5.42, 27.48], [8.326, 8.754, 23.816], [1.863, 3.667, 25.721], [4.358, 8.917, 27.483], [6.458, 10.68, 22.015], [4.301, 2.755, 15.658], [2.114, 9.066, 21.926], [10.897, 10.665, 27.109], [8.612, 2.166, 23.755], [2.375, 1.892, 21.886], [4.353, 1.923, 27.478], [3.184, 5.375, 23.87], [8.23, 1.918, 26.009], [8.957, 9.661, 18.807], [4.394, 7.166, 25.524], [2.982, 7.093, 21.902], [9.609, 8.919, 27.483], [7.18, 8.738, 19.888], [0.589, 8.467, 22.917], [4.35, 5.421, 27.484], [6.792, 5.416, 27.534], [4.388, 3.674, 25.523], [4.744, 3.62, 23.46], [5.647, 7.167, 27.109], [4.771, 10.635, 23.458], [2.982, 5.418, 26.007], [9.853, 3.812, 23.476], [9.685, 7.293, 23.425], [4.494, 7.186, 23.382], [7.113, 3.668, 25.72], [10.9, 7.167, 27.105], [8.419, 5.326, 23.825], [5.889, 7.089, 21.815], [6.246, 3.601, 21.92], [0.928, 0.496, 21.722], [9.639, 3.666, 25.526], [2.121, 5.228, 22.201], [10.608, 10.473, 19.953], [8.23, 5.418, 26.009], [7.331, 1.95, 22.285], [9.642, 10.666, 25.525], [1.543, 5.418, 27.53], [0.941, 5.707, 13.145], [7.17, 8.72, 22.135], [1.543, 1.916, 27.536], [6.799, 8.919, 27.535], [7.116, 10.666, 25.717], [5.642, 3.668, 27.107], [3.239, 8.938, 23.822], [8.464, 7.02, 21.843], [7.118, 7.169, 25.722], [5.65, 10.666, 27.107], [1.866, 10.668, 25.721], [4.393, 10.664, 25.526], [1.337, 9.013, 20.077], [9.643, 7.169, 25.523], [8.828, 1.906, 20.644], [2.985, 8.919, 26.009], [2.979, 1.918, 26.01], [5.703, 8.835, 23.59], [3.55, 10.645, 21.845], [1.869, 7.169, 25.715], [3.498, 3.754, 21.874], [10.893, 3.666, 27.109], [3.276, 1.919, 23.805], [8.234, 8.918, 26.01], [1.549, 8.916, 27.532], [9.857, 3.675, 19.666], [8.832, 9.698, 21.0], [8.968, 4.008, 14.764], [8.153, 9.374, 15.366], [0.421, 5.618, 23.18], [0.86, 1.272, 18.662], [1.791, 4.963, 12.877], [7.159, 2.805, 17.566], [2.871, 1.094, 12.896], [9.678, 4.384, 15.6], [-0.018, 7.247, 18.073], [2.422, 2.233, 19.918], [1.815, 2.186, 18.735], [8.76, 10.361, 15.387], [0.994, 3.294, 22.474], [2.291, 10.617, 16.25], [8.784, 3.885, 21.652], [3.802, 3.798, 15.64], [9.224, 3.154, 20.53], [5.716, 5.434, 23.646], [8.27, 9.344, 19.831], [7.075, 5.333, 19.797], [2.16, 5.184, 19.865], [0.31, 7.796, 17.104], [-0.119, 4.762, 16.444], [6.703, 1.752, 17.39], [1.699, 0.959, 15.722], [7.552, 8.386, 15.338], [10.144, 6.706, 19.05], [2.121, 2.926, 17.83], [3.141, 4.94, 19.268], [7.396, 5.669, 18.722], [4.137, 4.797, 18.731], [6.247, 11.202, 17.246], [3.32, 4.85, 15.617], [2.647, 4.223, 12.616], [1.102, 1.793, 15.178]]}, "run_times": ["melt and quench of 2 cells with the learned potential PET-MAD, 64 runs (180 atoms): 2,877 to 6,051 s each on 4 vCPUs (AMD EPYC, Intel Xeon).", "r²SCAN relaxation, 117 runs (180 atoms): 285 to 1,718 s each on 16 vCPUs (AMD EPYC, Intel Xeon).", "HSE06 single point, 3 runs (180 atoms): 545 to 676 s each on 16 vCPUs (AMD EPYC).", "r²SCAN relaxation, 4 runs (180 atoms): 902 to 1,943 s each on 16 vCPUs (AMD EPYC, Intel Xeon)."]}